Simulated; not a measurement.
{"formula": "Hf6Pd7Ga16", "space_group": "Fm-3m", "property": "plasma frequency and Fermi velocity", "method": {"name": "r²SCAN", "program": "The DFT code and BoltzTraP2 26.3.1", "known_error": "In our tests on 28 metals, its plasma frequencies missed the measured ones by 13% in the median and were mostly too high, most of all in the magnets Fe and FeSn, at 1.7 and 2.6 times the measured."}, "notes": ["BoltzTraP2 interpolated the bands from 22 irreducible k-points. The sums over the Fermi surface are at 300 K, without spin–orbit coupling. The plasma frequency is Drude's, unscreened. All electrons are taken to have one mean free path λ, which isn't calculated. Correlations that make electrons heavier are left out."], "structure": {"cell": {"a": 12.35}, "sites": [["Hf", "24e", 0.3145, 0, 0], ["Pd", "4a", 0, 0, 0], ["Pd", "24d", 0, 0.25, 0.25], ["Ga", "32f", 0.1217, 0.1217, 0.1217], ["Ga", "32f", 0.3394, 0.3394, 0.3394]], "relaxed_in": "r²SCAN", "starting_structure": "a calculated one from the Materials Project"}, "values": {"plasma_frequency_eV": 2.51, "rms_fermi_velocity_1e5_m_per_s": 5.29, "resistivity_times_mean_free_path_1e-16_ohm_m2": 43.8}, "ground_state": {"method": "r²SCAN", "program": "dft", "energy_above_hull_meV_per_atom": 52, "magnetic_order": "none"}, "notes_on_the_results": {"notes": ["On their own k-mesh, these sums have 0.14 states per eV and atom at the Fermi level."]}, "run_times": {"this_property": ["r²SCAN single point with band energies, 3 runs (29 atoms, 5×5×5 k-mesh): from 12 s (bands at 16 k-points) to 2.0 min (bands at 320 k-points) on 16 vCPUs (AMD EPYC), summing to 2.4 min.", "BoltzTraP2, band interpolation and Boltzmann transport, 2 runs (29 atoms, 6 bands): 3 s (16 irreducible k-points) and 3 s (22 irreducible k-points) on 4 vCPUs (AMD EPYC).", "Together these used 39 vCPU-minutes."]}}